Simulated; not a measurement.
{"formula": "Ti2MnCoRh2Ga2", "space_group": "P-4m2", "property": "surface energy and work function", "of": {"face": "(1 0 1)", "terminations": ["2 Ti, with 2 Rh at 0.87 Å beneath it as cut", "MnCo, with 2 Ga at 0.87 Å beneath it as cut"]}, "method": {"name": "r²SCAN on a slab", "program": "dft", "known_error": "In our r²SCAN tests on four faces of Fe and Ni, work functions were 0.25 to 1.0 eV too low, and Fe's mean surface energy matched measurement; other magnets' are untested."}, "notes": ["The slab was started in the crystal's magnetic order, and no other was tried at the face.", "The surface stress is rough: in our test on one face of a metal, it went from 0.8 to 1.9 N/m with the mesh and the thickness.", "The moments are sizes, for each element's outermost atoms, however deep those lie. Each is within a sphere whose radius is about 0.4 of its atom's shortest bond, so a change in that bond at the face changes the value by that alone.", "The slab's two sides differ, so its energy and stress are their means, and any pair of numbers is in the order of the terminations.", "The slab is bare and stoichiometric. A learned potential (PET-OMat) chose its cut and starting positions, from which r²SCAN relaxed it, with its middle held. A reconstruction may have been missed, and no other thickness was tried.", "The remaining notes are on the crystal's structure and ground state.", "r²SCAN puts the magnetic metals Cr, Fe and Co too low in energy beside many of their compounds, so one that has been made can seem unstable, most of all where that element is among its competing phases.", "r²SCAN can give a metal moments that are too large, or that the real one lacks, and can choose the wrong order."], "values": {"mean_surface_energy_J_per_m2": 2.12, "work_function_eV": [3.34, 3.36], "mean_tensile_surface_stress_averaged_over_directions_N_per_m": 1.5, "outer_atoms_move_out_from_slab_middle_A": [{"Ti": -0.17}, {"Co": -0.25, "Mn": -0.08}], "moment_within_spheres_of_topmost_atoms_μB": [{"Co": 1.43, "Mn": 3.06}, {"Co": 1.65, "Mn": 4.07}], "their_moment_within_spheres_in_the_crystal_μB": [{"Co": 1.6, "Mn": 3.48}, {"Co": 1.6, "Mn": 3.48}]}, "structure": {"cell": {"a": 4.247, "c": 6.115}, "sites": [["Ti", "2g", 0, 0.5, 0.2591], ["Mn", "1a", 0, 0, 0], ["Co", "1c", 0.5, 0.5, 0.5], ["Rh", "1b", 0.5, 0.5, 0], ["Rh", "1d", 0, 0, 0.5], ["Ga", "2g", 0, 0.5, 0.7431]], "relaxed_in": "r²SCAN", "starting_structure": "a calculated one from the Open Quantum Materials Database", "slab": {"atoms": 24, "thickness_A": 10.5, "surface_cell": {"a": 4.25, "b": 7.45, "gamma": 90.0}}}, "ground_state": {"method": "r²SCAN", "program": "dft", "energy_above_hull_meV_per_atom": 18, "magnetic_order": "ferrimagnetic"}, "notes_on_the_results": {"notes": ["The cut breaks 15.8 Ti–Ga (2.96 to 3.00 Å), 9.5 Co–Rh (3.00 to 3.06 Å), 9.5 Mn–Rh (3.00 to 3.06 Å), 9.5 Ti–Co (2.58 Å), 9.5 Ti–Mn (2.65 Å), 6.3 Rh–Ga (2.59 to 2.64 Å), 6.3 Ti–Rh (2.58 to 2.65 Å), 3.2 Co–Ga (2.59 Å) and 3.2 Mn–Ga (2.64 Å) bonds per nm², for the two new faces together.", "Another cut of this face gives 2.1 J/m², as the mean of its two sides."]}, "run_times": {"this_property": ["The learned potential PET-OMat, first guess at the structure, which DFT may not use (8 atoms): 9 s on 4 vCPUs (Intel Xeon).", "The learned potential PET-OMat, screening and relaxations of candidate slabs, 4 runs (at most 96 atoms): from 24 s (1 face) to 2.5 min (13 faces) on 16 vCPUs (AMD EPYC), summing to 3.9 min.", "r²SCAN relaxation in a fixed cell, 4 runs (spin-polarised, cell with vacuum): from 32 s (16 atoms, 81 k-points, 5 steps) to 4.8 min (48 atoms, 25 k-points, 6 steps) on 16 vCPUs (AMD EPYC), summing to 8.4 min.", "r²SCAN single point, 8 runs (spin-polarised): from 17 s (8 atoms, 1,859 k-points) to 8.3 min (48 atoms, 56 k-points, cell with vacuum) on 16 vCPUs (AMD EPYC), summing to 17 min.", "Together these used 7.7 vCPU-hours.", "These runs were for 4 cuts of its faces together."]}}